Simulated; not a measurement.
{"formula": "MoCr4Ga", "space_group": "F-43m", "property": "magnetic ground state among collinear orders", "method": {"name": "r²SCAN", "program": "dft", "known_error": "On metals of V to Ni other than oxides and halides in our tests, it told rightly whether a magnet has a net moment or is an antiferromagnet in 82 of 96, made strong magnets' net moments 14% too large on average, and gave moments to 13 of 22 that have no magnetic order. Its competing phases and elements may have used any of our builds. Put on one zero, their energies agreed within 0.13 meV per atom in nine of ten, but about one magnetic run in fifty ended in another state."}, "notes": ["r²SCAN puts the magnetic metals Cr, Fe and Co too low in energy beside many of their compounds, so one that has been made can seem unstable, most of all where that element is among its competing phases."], "structure": {"cell": {"a": 6.716}, "sites": [["Mo", "4a", 0, 0, 0], ["Cr", "16e", 0.6247, 0.6247, 0.6247], ["Ga", "4c", 0.25, 0.25, 0.25]], "relaxed_in": "r²SCAN", "starting_structure": "a calculated one from the Alexandria database"}, "values": {"magnetic_order": "none", "kind_of_order_is_decided_in_this_method": true, "net_moment_μB_per_formula_unit": 0.0}, "ground_state": {"method": "r²SCAN", "program": "dft", "energy_above_hull_meV_per_atom": 293}, "notes_on_the_results": {"notes": ["No lower state came from starting with parallel or opposed spins."]}}